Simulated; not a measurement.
{"formula": "Y2Ag2Te3Se", "space_group": "Cm", "property": "Seebeck coefficient against doping and temperature", "of": {"carriers": "holes"}, "method": {"name": "Boltzmann equation at a constant relaxation time, on HSE06's bands with spin–orbit coupling, as our own script fitted them to its levels and r²SCAN's", "program": "The DFT code and BoltzTraP2 26.3.1", "known_error": "In our tests on 16 doped crystals with gaps under 1 eV in r²SCAN, it missed 66 measured coefficients by 20 μV/K in the median, and nine in ten by under 70."}, "notes": ["Each mass is that of one parabolic band with as many holes and the same conductivity or Seebeck coefficient.", "The values without an axis are for grains of all orientations side by side. In so low a symmetry the axes are the conductivity's principal ones, which are found anew at each doping and temperature.", "While one sign of carrier conducts, the coefficient depends on how the relaxation time changes with energy, and not on its length. The second set of values has scattering in proportion to the density of states, which in doped crystals missed measurements by more, nearly always falling short, and sometimes had the wrong sign.", "Doping only moves the Fermi level in the static crystal's bands, which is crude at 10²¹ per cm³. Phonon drag and polarons are left out, and whether the crystal can be so doped or so heated isn't calculated.", "The remaining notes are on the crystal's structure and ground state.", "r²SCAN+rVV10 puts Cu's and Ag's filled d levels too high, so such a compound's gap is typically 0.6 to 1.1 eV too narrow, and can close."], "caution": "Some of these results are doubtful; see the notes after them.", "values": {"net_doping_per_cm3": [1e+18, 1e+19, 1e+20, 1e+21], "seebeck_coefficient_microvolt_per_K": {"300 K": [360, 176, 57, null], "600 K": [460, 268, 114, null], "900 K": [530, 337, 170, 95]}, "seebeck_coefficient_with_scattering_by_density_of_states_microvolt_per_K": {"300 K": [310, 127, 22, null], "600 K": [396, 204, 52, null], "900 K": [451, 256, 84, -12]}, "seebeck_coefficient_by_axis_microvolt_per_K": {"best conducting": {"300 K": [359, 174, 55, null], "600 K": [456, 263, 109, null], "900 K": [524, 330, 171, 95]}, "second": {"300 K": [362, 177, 59, null], "600 K": [463, 270, 116, null], "900 K": [532, 339, 164, 94]}, "third": {"300 K": [360, 176, 59, null], "600 K": [462, 270, 118, null], "900 K": [536, 342, 177, 96]}}, "conductivity_over_relaxation_time_1e18_per_ohm_m_s": {"300 K": [0.074, 0.71, 5.8, null], "600 K": [0.065, 0.64, 5.5, null], "900 K": [0.058, 0.57, 5.1, 34]}, "conductivity_over_relaxation_time_by_axis_1e18_per_ohm_m_s": {"best conducting": {"300 K": [0.085, 0.82, 6.3, null], "600 K": [0.074, 0.72, 6.0, null], "900 K": [0.064, 0.63, 5.5, 37]}, "second": {"300 K": [0.076, 0.74, 6.2, null], "600 K": [0.069, 0.67, 5.9, null], "900 K": [0.061, 0.61, 5.4, 34]}, "third": {"300 K": [0.06, 0.58, 4.8, null], "600 K": [0.054, 0.53, 4.6, null], "900 K": [0.048, 0.48, 4.4, 32]}}, "undoped_seebeck_coefficient_microvolt_per_K": {"600 K": 183, "900 K": 87}, "undoped_seebeck_coefficient_with_scattering_by_density_of_states_microvolt_per_K": {"600 K": 767, "900 K": 482}, "undoped_seebeck_coefficient_by_axis_microvolt_per_K": {"best conducting": {"600 K": -163, "900 K": -172}, "second": {"600 K": 271, "900 K": 175}, "third": {"600 K": 832, "900 K": 556}}, "undoped_conductivity_over_relaxation_time_1e18_per_ohm_m_s": {"600 K": 2.6e-05, "900 K": 0.0025}, "undoped_conductivity_over_relaxation_time_by_axis_1e18_per_ohm_m_s": {"best conducting": {"600 K": 3.6e-05, "900 K": 0.0035}, "second": {"600 K": 2.8e-05, "900 K": 0.0026}, "third": {"600 K": 1.5e-05, "900 K": 0.0015}}, "undoped_carriers_of_each_sign_per_cm3": {"600 K": 240000000000000.0, "900 K": 2.5e+16}, "fermi_level_below_the_valence_band_top_eV": {"300 K": [-0.04, 0.03, 0.18, null], "600 K": [-0.15, -0.02, 0.17, null], "900 K": [-0.28, -0.09, 0.13, 0.49]}, "conductivity_mass_in_electron_masses": {"300 K": [0.38, 0.39, 0.49, null], "600 K": [0.43, 0.44, 0.51, null], "900 K": [0.49, 0.49, 0.55, 0.82]}, "seebeck_mass_in_electron_masses": {"300 K": [0.35, 0.36, 0.42, null], "600 K": [0.39, 0.39, 0.46, null], "900 K": [0.45, 0.45, 0.53, 1.1]}, "highest_power_factor_over_relaxation_time_1e10_W_per_m_K2_s": {"300 K": 3.5, "600 K": 15, "900 K": 31}, "doping_at_that_power_factor_per_cm3": {"300 K": 8e+20, "600 K": 9e+20, "900 K": 1e+21}, "seebeck_coefficient_at_that_power_factor_microvolt_per_K": {"300 K": 33, "600 K": 67, "900 K": 95}, "with_a_coefficient_of_at_least_100_microvolt_per_K": {"highest_power_factor_over_relaxation_time_1e10_W_per_m_K2_s": {"300 K": 2.3, "600 K": 7.3, "900 K": 28}, "doping_at_that_power_factor_per_cm3": {"300 K": 2e+19, "600 K": 1e+20, "900 K": 8e+20}, "seebeck_coefficient_at_that_power_factor_microvolt_per_K": {"300 K": 134, "600 K": 101, "900 K": 101}}, "gap_of_these_bands_eV": 1.23}, "structure": {"cell": {"a": 9.727, "b": 10.187, "c": 4.517, "beta": 90.65}, "sites": [["Ag", "4b", 0, 0.2469, 0], ["Y", "2a", 0.2513, 0, 0.184], ["Y", "2a", 0.7235, 0, 0.7722], ["Te", "2a", 0.9422, 0, 0.2703], ["Te", "4b", 0.2483, 0.2047, 0.6934], ["Se", "2a", 0.5408, 0, 0.2542]], "relaxed_in": "r²SCAN+rVV10", "starting_structure": "a calculated one from the Open Quantum Materials Database"}, "ground_state": {"method": "r²SCAN+rVV10", "program": "dft", "energy_above_hull_meV_per_atom": 26, "magnetic_order": "none"}, "notes_on_the_results": {"notes": ["The bands are r²SCAN's, corrected by a fit to HSE06's own levels at 39 k-points. Near the edges the fit misses a point that is left out of it by about 3 meV, on average.", "The bands have a gap of 1.23 eV, against a gap of 0.90 eV in r²SCAN with spin–orbit coupling.", "Within 0.3 eV of their top, the valence bands have maxima at Γ (one valley).", "The sums count the calculated bands' states within 1.2 eV of the band edges, with BoltzTraP2's limit on the Fermi function's argument (fd._FD_XMAX) set to 60. For the second set, our script finds the mean squared velocity at each energy in bins of 0.005 meV, on up to eight randomly shifted k-meshes.", "BoltzTraP2 interpolated the bands from 319 k-points that symmetry leaves distinct, and misses further points near the edges by about 1 meV. As a check, the sums were repeated with those further points in the interpolation, with other random shifts. That changes the given tables of Seebeck coefficients and conductivities by 2% or less, with a coefficient's size taken as at least 86 μV/K and at most 500.", "The undoped values hang on the gap, and the coefficient above all on the assumption that electrons and holes have the same relaxation time. At 600 and 900 K they hold only for a perfect crystal, since a real one's defects can outnumber so few carriers. At 300 K so few carriers cross the gap that they aren't given.", "A null Seebeck coefficient at one doping is where the Fermi level would lie over 0.5 eV beyond the gap, which wasn't calculated.", "The highest power factor is sought among the dopings of 10¹⁷ to 10²¹ per cm³ that give the coefficient the carriers' own sign, and leave the Fermi level within 0.5 eV of the gap. At 300, 600 and 900 K it is still rising at one of those limits. At 300, 600 and 900 K its coefficient is under 100 μV/K in size, so the carriers' own conduction of heat would leave a poor thermoelectric."]}, "run_times": {"this_property": ["r²SCAN single point, 2 runs (8 atoms): 12 s (48 k-points) and 24 s (168 k-points) on 4 vCPUs (AMD EPYC).", "r²SCAN single point with band energies (8 atoms, 120 k-points, bands at 150 k-points): 20 s on 16 vCPUs (AMD EPYC).", "r²SCAN single point with band energies (8 atoms, 120 k-points, bands at 5 k-points): 20 s on 4 vCPUs (AMD EPYC).", "r²SCAN+SOC single point with band energies, 6 runs (8 atoms, 80 k-points): from 10 s (bands at 9 k-points) to 1.7 min (bands at 79 k-points) on 16 vCPUs, summing to 4.4 min.", "Gaussian-process model of a hybrid's correction to the bands, 3 runs: 2 s each on 4 vCPUs (AMD EPYC), summing to 6 s.", "HSE06+SOC single point with band energies, 2 runs (8 atoms, 16 k-points, light settings): 2.2 min (bands at 18 k-points) and 2.4 min (bands at 12 k-points) on 16 vCPUs (AMD EPYC).", "BoltzTraP2, band interpolation and Boltzmann transport, 2 runs (8 atoms, 16 bands): 29 s (319 irreducible k-points) and 35 s (343 irreducible k-points) on 4 vCPUs (Intel Xeon).", "BoltzTraP2, band interpolation and search for valleys (8 atoms, 16 bands, 319 irreducible k-points): 4 s on 4 vCPUs (AMD EPYC).", "Together these used 2.6 vCPU-hours."]}}